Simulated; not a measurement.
{"material": "amorphous Si₆₀La₂₆Al₁₄ oxide", "family": "silicate glasses and oxynitrides", "design": {"base": "Si", "second": "La", "second_percent": 26, "third": "Al", "third_percent": 14, "fourth": null, "fourth_percent": 0, "nitrogen": 0}, "nominal_atomic_percent": {"Al": 5.0, "La": 9.29, "O": 64.29, "Si": 21.43}, "method": "One cell of this glass, which learned potentials quenched from the melt and DFT then relaxed. One cell's values scatter about the glass's. Springs kept the hot anions from pairing. So fast a quench leaves more disorder than a real glass has, and the composition may really crystallise or unmix. VASP then calculated the cells in r²SCAN+rVV10 at one k-point, without spin. A learned potential proposes how the ions follow a strain or a field, and directions in which it slides are pinned. That can leave one cell's modulus a fifth too high. The moduli are Voigt's averages, an upper bound. Neighbours are counted within 1.32 times the cation's usual distance to its three nearest anions, and their means are over the cations. The mean bond length averages each kind of bond's median. The formation energy is from the elements' crystals and molecules, with no correction. The electrons' responses are plain r²SCAN's. The spectrum is of independent electrons on a finer mesh, with the empty bands raised by HSE06's shift. Tauc's line is fitted where α is 30,000 to 200,000 per cm, and no gap is given where it ends well below the cells' lowest transitions. The index is at 633 nm, from ε∞ in a finite field, with that spectrum's dispersion.", "check_against_measurements": {"summary": "Against measurements on dense films and bulk glasses of oxides and oxynitrides, this method's mean error, and its root-mean-square error in a change, were: density 1% low and 5% (45 cases); Young's modulus 18% low and 21% (29 cases); index 1% high and 3% (34 cases); dielectric constant κ 3% low and 37% (76 cases); Tauc gap 13% low and 23% (31 cases, and 1 with no value). Over amorphous materials of all sorts, they were 1% high and 2% for 50 bond lengths, and 1% high and 13% for 53 coordination numbers. No formation energy or thermal conductivity was compared.", "properties": {"density": {"bar": "met", "least_change_taken_as_resolved": "12%"}, "Young's modulus": {"bar": "missed, with an error in a change of 21% (23% among films), against a bar of 11% and 64% for predicting no change", "least_change_taken_as_resolved": "26%"}, "refractive index": {"bar": "missed, with an error in a change of 4.1% among films, against a bar of 3.5% and 19% for predicting no change", "least_change_taken_as_resolved": "7%"}, "dielectric constant κ": {"bar": "missed, with an error in a change of 37% (45% among films), against a bar of 15% and 90% for predicting no change", "least_change_taken_as_resolved": "57%"}, "Tauc gap": {"bar": "missed, with an error in a change of 23%, against a bar of 9% and 39% for predicting no change", "least_change_taken_as_resolved": "26%"}, "mean bond length": {"bar": "missed, with an error in a change of 2.7% among films, against a bar of 2% and 22% for predicting no change", "least_change_taken_as_resolved": "4%"}, "mean coordination number": {"bar": "missed, with an error in a change of 13% (15% among films), against a bar of 10% and 69% for predicting no change", "least_change_taken_as_resolved": "17%"}}}, "atoms_in_the_cell": {"Al": 5, "La": 9, "O": 63, "Si": 21}, "density_g_per_cm3": 3.5, "youngs_modulus_gpa": 66.265, "mean_coordination": 4.8, "mean_bond_length_angstrom": 1.99, "formation_energy_ev_per_atom": -3.211, "bulk_modulus_gpa": 49.218, "shear_modulus_gpa": 25.974, "failures": [], "structure_from_the_learned_potential": {"cubic_cell_side_angstrom": 11.251, "positions_angstrom": {"Al": [[1.06, 2.691, 5.931], [9.077, 4.086, 9.519], [0.005, 4.847, 0.13], [0.611, 7.156, 9.041], [1.59, 10.467, 3.904]], "La": [[5.289, 4.576, 2.249], [9.17, 0.519, 4.395], [5.35, 0.331, 4.393], [2.324, 5.809, 4.897], [2.149, 4.129, 8.707], [2.661, 10.223, 10.952], [5.648, 7.887, 10.994], [6.194, 2.105, 7.745], [10.209, 5.509, 6.378]], "O": [[7.467, 3.096, 1.151], [7.737, 10.923, 0.174], [8.707, 1.081, 7.571], [7.22, 10.683, 6.217], [6.105, 6.79, 2.041], [4.44, 2.198, 3.33], [4.469, 1.013, 6.523], [4.238, 7.74, 9.214], [8.698, 3.391, 6.3], [9.136, 9.78, 7.94], [10.087, 7.09, 3.56], [1.973, 2.095, 7.295], [0.852, 10.236, 1.042], [3.159, 10.232, 3.14], [7.387, 7.786, 4.239], [6.002, 3.9, 6.093], [7.478, 3.304, 9.642], [0.204, 5.662, 1.657], [7.93, 5.317, 5.192], [8.708, 5.46, 8.452], [4.076, 2.282, 8.673], [0.667, 9.021, 3.733], [7.301, 7.468, 9.534], [11.169, 4.848, 4.215], [5.416, 4.093, 0.013], [10.746, 1.837, 6.066], [2.75, 11.056, 8.143], [2.032, 2.587, 4.54], [7.129, 3.718, 3.547], [0.534, 7.13, 5.565], [5.264, 10.236, 10.73], [2.093, 10.824, 5.546], [11.208, 1.459, 0.92], [6.082, 5.601, 8.048], [3.747, 8.535, 1.162], [9.251, 2.266, 3.066], [9.1, 4.889, 2.456], [10.148, 3.179, 8.396], [6.06, 1.534, 10.681], [3.178, 4.438, 3.104], [0.418, 5.741, 9.934], [6.95, 11.092, 8.872], [7.737, 7.258, 6.848], [9.987, 8.928, 5.589], [1.699, 8.499, 9.468], [7.117, 1.899, 5.231], [0.911, 4.317, 6.637], [2.21, 1.161, 10.739], [2.854, 8.738, 7.058], [10.572, 7.621, 7.958], [9.682, 4.249, 11.074], [5.366, 9.068, 3.224], [7.569, 8.892, 1.774], [0.442, 9.944, 7.358], [2.032, 6.506, 8.083], [2.256, 2.252, 1.886], [5.559, 6.393, 5.56], [3.722, 4.914, 6.835], [0.344, 0.339, 3.317], [1.23, 3.57, 11.064], [7.298, 11.22, 2.933], [9.608, 10.736, 1.984], [3.258, 7.48, 3.628]], "Si": [[6.47, 11.229, 10.464], [2.014, 10.136, 6.979], [6.618, 8.086, 2.848], [7.386, 3.566, 5.201], [2.876, 7.862, 8.44], [6.61, 3.054, 11.001], [3.313, 1.277, 7.647], [10.503, 5.585, 2.943], [10.366, 9.04, 7.198], [5.253, 5.245, 6.699], [11.164, 0.052, 1.748], [2.926, 2.812, 3.235], [3.758, 8.735, 2.772], [7.162, 6.728, 5.416], [7.466, 6.495, 8.312], [8.026, 10.475, 1.701], [7.975, 10.824, 7.597], [9.645, 2.329, 7.145], [1.417, 2.105, 0.496], [10.972, 8.063, 4.527], [8.393, 3.445, 2.457]]}}, "structure_relaxed_by_dft": {"cubic_cell_side_angstrom": 11.227, "positions_angstrom": {"Al": [[1.047, 2.668, 5.917], [9.079, 4.068, 9.504], [0.006, 4.845, 0.13], [0.602, 7.137, 9.015], [1.587, 10.471, 3.898]], "La": [[5.28, 4.538, 2.229], [9.147, 0.519, 4.397], [5.333, 0.296, 4.391], [2.309, 5.788, 4.9], [2.129, 4.103, 8.693], [2.652, 10.206, 10.923], [5.632, 7.846, 10.965], [6.202, 2.125, 7.725], [10.178, 5.509, 6.36]], "O": [[7.439, 3.083, 1.146], [7.711, 10.918, 0.174], [8.673, 1.068, 7.539], [7.193, 10.648, 6.183], [6.09, 6.761, 2.035], [4.43, 2.164, 3.32], [4.475, 0.996, 6.525], [4.239, 7.659, 9.173], [8.667, 3.387, 6.31], [9.101, 9.76, 7.939], [10.063, 7.086, 3.561], [1.968, 2.081, 7.278], [0.864, 10.229, 1.058], [3.162, 10.219, 3.147], [7.396, 7.775, 4.223], [5.973, 3.892, 6.054], [7.479, 3.288, 9.612], [0.206, 5.68, 1.642], [7.919, 5.304, 5.181], [8.713, 5.44, 8.442], [4.071, 2.3, 8.654], [0.654, 9.034, 3.721], [7.304, 7.455, 9.52], [11.166, 4.848, 4.196], [5.415, 4.115, 11.212], [10.713, 1.82, 6.047], [2.75, 11.032, 8.147], [2.032, 2.564, 4.54], [7.12, 3.717, 3.532], [0.536, 7.139, 5.559], [5.24, 10.205, 10.706], [2.079, 10.821, 5.545], [11.171, 1.463, 0.905], [6.098, 5.572, 8.026], [3.731, 8.511, 1.161], [9.243, 2.271, 3.061], [9.081, 4.893, 2.453], [10.141, 3.144, 8.397], [6.023, 1.539, 10.656], [3.189, 4.416, 3.115], [0.405, 5.714, 9.893], [6.913, 11.079, 8.846], [7.749, 7.25, 6.835], [9.958, 8.936, 5.577], [1.708, 8.469, 9.437], [7.112, 1.893, 5.214], [0.884, 4.291, 6.623], [2.211, 1.172, 10.704], [2.866, 8.728, 7.038], [10.537, 7.604, 7.938], [9.662, 4.228, 11.072], [5.354, 9.032, 3.222], [7.559, 8.867, 1.759], [0.438, 9.931, 7.361], [2.009, 6.485, 8.039], [2.231, 2.247, 1.892], [5.552, 6.397, 5.556], [3.712, 4.911, 6.837], [0.334, 0.361, 3.32], [1.236, 3.579, 11.049], [7.277, 11.187, 2.933], [9.589, 10.703, 1.984], [3.229, 7.471, 3.639]], "Si": [[6.44, 11.211, 10.436], [2.01, 10.12, 6.974], [6.613, 8.06, 2.836], [7.373, 3.559, 5.184], [2.876, 7.823, 8.402], [6.597, 3.051, 10.963], [3.315, 1.276, 7.64], [10.485, 5.59, 2.931], [10.332, 9.029, 7.191], [5.244, 5.237, 6.685], [11.134, 0.066, 1.751], [2.924, 2.791, 3.236], [3.744, 8.712, 2.773], [7.158, 6.725, 5.406], [7.474, 6.478, 8.296], [8.007, 10.453, 1.694], [7.934, 10.79, 7.573], [9.621, 2.315, 7.136], [1.411, 2.106, 0.493], [10.948, 8.068, 4.519], [8.38, 3.445, 2.441]]}}, "run_times": ["melt and quench on the learned potential PET-MAD-S 1.6 (with VASP's single points, to correct its pressure), 6 runs (98 atoms): 7,410 to 9,268 s each on 4 vCPUs (AMD EPYC).", "r²SCAN+rVV10 relaxation in VASP, 6 runs (98 atoms): 328 to 993 s each on 16 vCPUs (AMD EPYC, Intel Xeon).", "r²SCAN response to a field in VASP, 4 runs (98 atoms): 1,508 to 2,948 s each on 16 vCPUs (AMD EPYC).", "r²SCAN+rVV10 force constants in VASP, 4 runs (98 atoms): 597 to 843 s each on 16 vCPUs (AMD EPYC).", "r²SCAN+rVV10 elastic constants in VASP, 6 runs (98 atoms): 956 to 1,420 s each on 16 vCPUs (AMD EPYC, Intel Xeon).", "HSE06 levels in VASP, 4 runs (98 atoms): 192 to 296 s each on 16 vCPUs (AMD EPYC).", "r²SCAN optical spectrum in VASP, 4 runs (98 atoms): 544 to 1,202 s each on 16 vCPUs (AMD EPYC, Intel Xeon)."]}